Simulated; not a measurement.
{"formula": "CaIn2SnO6", "space_group": "R3", "property": "surface energy and band edges", "of": {"face": "(1 0 -1 7)", "terminations": ["O, with CaO at 0.47 Å and SnO at 1.29 Å beneath it as cut", "O, with In at 0.42 Å, O at 0.57 Å and InO at 1.30 Å beneath it as cut"]}, "method": {"name": "r²SCAN on a slab", "program": "dft"}, "notes": ["The cut isn't flat, but goes round some atoms.", "The cut breaks 10.4 In–O (2.15 to 2.28 Å), 8.9 Ca–O (2.26 to 2.44 Å) and 1.5 Sn–O (2.11 Å) bonds per nm², for the two new faces together.", "The slab's two sides differ, so its energy and stress are their means, and any pair of numbers is in the order of the terminations.", "The slab is bare and stoichiometric. A learned potential (PET-OMat) chose its cut.", "The values leave out spin–orbit coupling.", "The remaining notes are on the crystal's structure and ground state.", "The gap of an oxide of Zn, Cd, In or tetravalent Sn in r²SCAN is often half the real one."], "caution": "Some of these results are doubtful; see the notes after them.", "values": {"mean_surface_energy_J_per_m2": null, "ionisation_energy_eV": null, "electron_affinity_eV": null}, "structure": {"cell": {"a": 5.53, "c": 14.744}, "sites": [["Ca", "3a", 0, 0, 0], ["In", "3a", 0, 0, 0.2156], ["In", "3a", 0, 0, 0.7206], ["Sn", "3a", 0, 0, 0.5128], ["O", "9b", 0.0118, 0.3579, 0.7827], ["O", "9b", 0.0635, 0.6897, 0.2755]], "relaxed_in": "r²SCAN", "starting_structure": "a calculated one from the Alexandria database", "slab": {"atoms": 90, "thickness_A": 17.4, "surface_cell": {"a": 5.53, "b": 12.52, "gamma": 102.8}}}, "ground_state": {"method": "r²SCAN", "program": "dft", "energy_above_hull_meV_per_atom": 35, "magnetic_order": "none"}, "notes_on_the_results": {"notes": ["As cut, the slab has an electric field inside, from a polar cut or from charge that passes between its sides, and it wasn't relaxed. Another termination of this face needn't have one. Such a field tilts a slab's levels, and makes its energy depend on its thickness. So its figures are unreliable, and none is given as a value."], "on_the_method": {"known_error": "None applies, since it gives no value."}}, "run_times": {"this_property": ["The learned potential PET-OMat, first guess at the structure, which DFT may not use (10 atoms): 13 s on 4 vCPUs (AMD EPYC).", "The learned potential PET-OMat, screening and relaxations of candidate slabs, 6 runs (at most 128 atoms): from 52 s (1 face) to 4.4 min (14 faces) on 16 vCPUs, summing to 12 min.", "r²SCAN single point, 17 runs: from 11 s (50 atoms, 16 k-points, cell with vacuum) to 10 min (90 atoms, 50 k-points, cell with vacuum) on 16 vCPUs, summing to 22 min.", "r²SCAN single point, 6 runs (10 atoms): from 12 s (80 k-points) to 18 s (96 k-points) on 4 vCPUs, summing to 87 s.", "r²SCAN relaxation in a fixed cell, 2 runs (6 k-points, cell with vacuum): 33 s (40 atoms, 5 steps) and 37 s (60 atoms, 6 steps) on 16 vCPUs (Intel Xeon).", "r²SCAN single point with band energies (60 atoms, 12 k-points, bands at 29 k-points, cell with vacuum): 63 s on 16 vCPUs (AMD EPYC).", "r²SCAN single point with band energies (10 atoms, 4×4×4 k-mesh, bands at 1 k-point): 8 s on 4 vCPUs (AMD EPYC).", "HSE06 single point with band energies (10 atoms, 4×4×4 k-mesh, bands at 1 k-point): 22 s on 16 vCPUs (AMD EPYC).", "HSE06 single point (40 atoms, 6 k-points, cell with vacuum): 63 s on 16 vCPUs (AMD EPYC).", "Together these used 10 vCPU-hours.", "These runs were for 7 cuts of its faces together."]}}